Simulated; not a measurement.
{"formula": "C6O2F4", "space_group": "P2_1/c", "property": "relaxed structure and formation energy", "method": {"name": "r²SCAN+rVV10", "program": "dft", "known_error": "On crystals of molecules or chains in our tests, it missed measured formation enthalpies by 0.07 eV per atom and volumes by 3% on average; but in 131 F-rich crystals, r²SCAN+rVV10, mostly without a U, made every volume smaller than the measured one, by 6% on average. Its competing phases and elements may have used any of our builds. Put on one zero, their energies agreed within 0.13 meV per atom in nine of ten, but about one magnetic run in fifty ended in another state."}, "notes": ["A learned potential took the relaxation's first steps, and DFT finished it. No distortion of lower symmetry was looked for, except any that an order of spins or orbitals brings, so the crystal may be unstable against one.", "The hull is built from a list of measured and predicted phases of these elements, in the same method. Most of those were relaxed by a learned potential and then loosely by DFT, which in a few left the potential's cell as it was.", "The cohesive energy is relative to free atoms, and not to free molecules.", "A label such as C1 counts that element's sites, in the structure's order.", "The formation energy is relative to graphite, O₂ molecules and F₂ molecules.", "Our list of phases has no other structure of this formula, so none was compared."], "caution": "Some of these results are doubtful; see the notes after them.", "values": {"formation_energy_eV_per_atom": -0.787, "energy_above_hull_meV_per_atom": 407, "cohesive_energy_eV_per_atom": 5.41, "band_gap_eV": 1.79, "gap_is_direct": false, "least_direct_gap_eV": 1.81, "density_g_per_cm3": 2.17, "volume_Å3_per_atom": 11.47, "magnetic_order": "none", "dimensions_of_bonding": 0, "is_polar": false, "nearest_neighbours_Å": {"C–O": 1.22, "C–F": 1.32}, "neighbours": {"C1": "1 O at 1.22 Å and 2 C at 1.47 and 1.48 Å", "C2": "1 F at 1.32 Å and 2 C at 1.34 and 1.48 Å", "C3": "1 F at 1.32 Å and 2 C at 1.34 and 1.47 Å", "O": "1 C at 1.22 Å", "F1": "1 C at 1.32 Å", "F2": "1 C at 1.32 Å"}, "lowest_mixture_of_other_formulas": [{"formula": "CF4", "space_group": "C2/c", "share_of_atoms": 0.417, "formation_energy_eV_per_atom": -2.036, "structure_is_from": "the Materials Project"}, {"formula": "C", "share_of_atoms": 0.333}, {"formula": "CO2", "space_group": "Pa-3", "share_of_atoms": 0.25, "formation_energy_eV_per_atom": -1.384, "structure_is_from": "the Materials Project"}], "energy_above_that_mixture_meV_per_atom": 407}, "measured": ["Measured at 100 K: a = 6.521 Å, b = 5.351 Å, c = 8.819 Å and β = 106.90° (Shukla and Chopra, CrystEngComm, 2018; COD 7230630). The relaxed volume is 6.5% smaller. In the measured cell, the relaxed fractional coordinates put every atom within 0.12 Å of its measured place.", "Measured: volume 12.27 Å³/atom (100 K, diffraction)."], "structure": {"cell": {"a": 6.542, "b": 5.161, "c": 8.63, "beta": 109.07}, "sites": [["C", "4e", 0.0569, 0.2234, 0.1048], ["C", "4e", 0.1696, 0.6681, 0.494], ["C", "4e", 0.2228, 0.0386, 0.0931], ["O", "4e", 0.1041, 0.0833, 0.6901], ["F", "4e", 0.3139, 0.6664, 0.9768], ["F", "4e", 0.4237, 0.0916, 0.1819]], "relaxed_in": "r²SCAN+rVV10", "before_relaxation": {"source": "a measured one from the Crystallography Open Database", "space_group": "P2_1/c", "cell": {"a": 6.521, "b": 5.351, "c": 8.819, "beta": 106.9}, "sites": [["C", "4e", 0.0494, 0.2156, 0.1022], ["C", "4e", 0.1713, 0.6629, 0.497], ["C", "4e", 0.2176, 0.0358, 0.0932], ["O", "4e", 0.091, 0.0995, 0.6854], ["F", "4e", 0.3182, 0.6749, 0.9839], ["F", "4e", 0.4139, 0.0841, 0.1829]]}}, "notes_on_the_results": {"notes": ["Its volume ends 6% smaller than in the measured structure from which it began. The calculation leaves out thermal and zero-point expansion.", "The strongest bonds, judged by their lengths, form separate C₆O₂F₄ groups, and the shortest contact between those is F–F at 2.81 Å.", "No moments survive from a start with parallel spins.", "The band gap is indirect, from a point near k = (0.46, 0.36, −0.1) to the zone-boundary point k = (0.5, 0.5, −0.5). The least direct gap lies at the zone-boundary point k = (0.5, 0.5, −0.5). Here k is in the reciprocal axes of the conventional cell.", "In our tests on crystals of molecules, so narrow a gap in r²SCAN+rVV10 was typically 25 to 40% narrower than HSE06's, which may itself be too narrow."]}, "run_times": {"relaxation_and_ground_state": ["r²SCAN+rVV10 single point (24 atoms, 36 k-points, spin-polarised): 17 s on 4 vCPUs (Intel Xeon 6975P-C).", "r²SCAN+rVV10 relaxation (24 atoms, 36 k-points, 13 steps): 22 s on 4 vCPUs (Intel Xeon 6975P-C).", "r²SCAN+rVV10 relaxation (24 atoms, 144 k-points, 2 steps): 8 s on 16 vCPUs (AMD EPYC).", "r²SCAN+rVV10 single point with band energies, 3 runs (24 atoms, 36 k-points): from 12 s (bands at 25 k-points) to 18 s (bands at 100 k-points) on 4 vCPUs (Intel Xeon), summing to 43 s.", "Together these used 7.6 vCPU-minutes."]}}